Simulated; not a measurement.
{"formula": "BaZrO3", "space_group": "Pm-3m", "property": "point defect", "of": {"defect": "interstitial O"}, "method": {"name": "r²SCAN supercell at one k-point, searched from several starting structures in PBEsol, corrected for its size, and set against HSE06's band edges", "program": "VASP 6.6.1, with our DFT code for the band edges and the permittivity, and pydefect 0.10.1 for the correction", "known_error": "This sort of defect wasn't checked systematically, but donors' levels deeper than 0.1 eV were 0.4 eV from measured ones on average, and anion vacancies' 0.6 eV; formation energies were 0.5 eV off for Schottky and Frenkel pairs, nearly all in halides, and a like calculation of neutral oxygen vacancies was 0.8 eV off."}, "notes": ["Charges from 0 to −2 were calculated, in a supercell of 60 atoms whose images lie 10.3 Å apart. There, at one mean-value k-point, away from Γ, VASP relaxed nine defect structures with PBEsol, and then, with r²SCAN, the best at each charge that the defect held. A relaxation stops, often at its first step in the second functional, once it is predicted to gain under 4 meV more in the first or 8 meV in the second, and that gain is counted. One that runs out of steps may have up to 50 meV left. The size correction (after Kumagai and Oba) uses a static permittivity of 54.", "Each charge's spin was chosen in PBEsol, at a k-point that splits degenerate levels, so a higher one may be the true one. Only its likeliest places were calculated, so a lower one may have been missed. Only the nearest neighbours are listed, so longer bonds may be left out. HSE06 often makes so wide a gap too narrow, by a few tenths of an eV or, in the widest, by over 2 eV, so levels may lie further from one edge or both than is given, and one just inside the true gap may be missed. The edges' error also passes into the formation energies of charged states, and of those with a shallow or localised carrier.", "The remaining notes are on the crystal's structure and ground state.", "The gap in r²SCAN is typically 20 to 30% too narrow, by our tests."], "values": {"host_band_gap_eV": 4.69, "stable_charges": [0, -2], "further_charges_may_be_stable": true, "transition_levels": [{"charges": "0/-2", "above_valence_band_eV": 2.54, "below_conduction_band_eV": 2.15}], "formation_energy_with_fermi_level_at_valence_band_top_eV": {"0": 2.08, "-1": 4.73, "-2": 7.15}, "formation_energy_with_fermi_level_in_mid_gap_eV": 2.08, "growth_for_these_energies": {"favours_the_defect": "most", "chemical_potentials_from_elements_at_0_K_eV": {"O": -1.1}, "in_equilibrium_with": ["O₂ gas at 1000 K and 1 bar"]}, "opposite_growth": {"chemical_potentials_from_elements_at_0_K_eV": {"O": -5.98}, "in_equilibrium_with": ["elemental Ba", "solid Zr₃O from the Materials Project"], "adds_to_formation_energy_eV": 4.88}, "capture_of_a_carrier": {"charge_before": -2, "captures": "hole", "zero_phonon_line_eV": 2.43, "relaxation_energy_eV": 1.36, "mean_phonon_energy_meV": 42, "huang_rhys_factor": null, "classical_barrier_to_nonradiative_capture_eV": 0.21, "emission_peak_if_radiative_eV": 1.07, "emission_width_at_300_K_eV": 0.69}}, "structure": {"cell": {"a": 4.205}, "sites": [["Ba", "1a", 0, 0, 0], ["Zr", "1b", 0.5, 0.5, 0.5], ["O", "3c", 0, 0.5, 0.5]], "relaxed_in": "r²SCAN", "starting_structure": "a measured one from the Crystallography Open Database"}, "ground_state": {"method": "r²SCAN", "program": "our DFT code", "energy_above_hull_meV_per_atom": 0, "magnetic_order": "none"}, "notes_on_the_results": {"notes": ["Aligned by the mean electrostatic potential, HSE06's valence-band top lies 0.72 eV below r²SCAN's, and its conduction-band bottom 0.28 eV above r²SCAN's, whose gap is 3.68 eV with the supercell's settings. Unless it is said below, a deep level stays put while those edges move, so its depth changes by that edge's shift.", "The level (0/−2) takes more than one electron at once (negative U), and there the charge −1 lies 0.11 eV higher.", "At a charge of −2, it has 2 Zr at 2.13 Å, 3 O at 2.30 to 2.58 Å and 2 Ba at 2.49 Å, and one O atom has moved 1.1 Å away from it. At a charge of 0, it has 1 O at 1.48 Å, and one O atom has moved 0.7 Å away from it.", "From its element at 0 K, whatever else that would form, it costs 1.10 eV less.", "At a charge of −2 the defect can capture a hole from the valence-band top, which frees 2.43 eV. The atoms then move, by 10.8 amu^½ Å in mass-weighted distance, and give 1.36 eV to phonons, so the emission peaks at 1.07 eV. Of that relaxation, 0.39 eV is the correction for the cell's size, mostly for the ions' polarisation beyond it. The motion and its forces are only those within the cell. By the forces that set off that motion, the phonons' mean energy is 42 meV, and so the Huang–Rhys factor is 32. That makes the band 0.56 eV wide at half its height in the cold, and 0.69 eV at 300 K. The two states' parabolas cross 0.21 eV up, which is the classical barrier to capture without light. Any error in HSE06's gap passes into these energies. This capture is at the level (−1/−2), 2.43 eV above the valence-band top and 2.26 eV below the conduction-band bottom. That isn't among the levels above, since the state at a charge of −1 misses being stable by 0.11 eV where it comes nearest. In that state, with one unpaired electron and 93% of the atoms' spin on two O, it has 1 O at 1.97 Å and 2 Zr at 2.19 Å, and one O atom has moved 1.0 Å away from it. Stiff modes rule the phonons' mean energy, and far softer ones the atoms' motion, so that Huang–Rhys factor can't be trusted. The hole is taken from its band's edge, though by this method it first traps itself in this crystal, by 0.35 eV, which would lower the zero-phonon line by as much. In our tests in GaN, this method's emission peaks were 0.15 to 0.9 eV too low.", "No run was made at a positive charge, since the search stops where PBEsol shows no level of the defect's own for more holes, so such a state isn't ruled out.", "O₂ is taken as no richer than at 1000 K and 1 bar, and all else is at 0 K. With the Fermi level less than 1.11 eV below the conduction-band bottom its energy is below zero, so it would form until it had pushed the Fermi level back."]}, "run_times": {"this_property": ["Our DFT code, r²SCAN single point (5 atoms, 128 k-points): 2 s on 4 vCPUs (AMD EPYC).", "Our DFT code, HSE06 single point with band energies (5 atoms, 5×5×5 k-mesh, bands at 1 k-point): 8 s on 16 vCPUs (AMD EPYC).", "Our DFT code, r²SCAN single point with band energies (5 atoms, 256 k-points, bands at 4 k-points): 4 s on 4 vCPUs (AMD EPYC).", "Our DFT code, r²SCAN DFPT Γ-point phonons, permittivity and Born charges with their ground state (5 atoms, 128 k-points, 128-point k-mesh for the density and further k-points of its own for the field's response): 17 s on 4 vCPUs (AMD EPYC).", "pydefect, finite-size charge corrections, 8 runs: 2 to 3 s each on 4 vCPUs, summing to 19 s.", "Its runs, timed or not, include those on the perfect crystal, and any on an element, but not those behind its hull of competing phases."]}}